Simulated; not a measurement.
{"formula": "RbTl3Br6", "space_group": "P2_1/c", "property": "Bader charges", "method": {"name": "r²SCAN+rVV10, with Bader's analysis of the density", "program": "our DFT code", "known_error": "In our tests on over 100 crystals, our DFT code's and VASP's mean charges of an element differed by 0.01 e in the median, and by about 0.3 e at most, in perchlorates, where our DFT code's match a calculation with all the electrons."}, "notes": ["Sites are numbered by element in the order of the structure's list, and are given only where an element's atoms differ by 0.05 e or more.", "A Bader charge is not an oxidation state: in a salt it's usually smaller, and in an alloy it also counts how the atoms share the space.", "Our own script averages the atoms' charges, and gives any maximum of the density on a bond between two like atoms of a non-metal or metalloid to those atoms.", "The values leave out spin–orbit coupling.", "The remaining notes are on the crystal's structure and ground state.", "The gap of a halide in r²SCAN+rVV10 is typically 25 to 35% too narrow, by our tests."], "values": {"mean_charges_e": {"Rb": 0.85, "Tl": 0.85, "Br": -0.57}, "charges_of_unlike_sites_e": {"Tl1": 1.17, "Tl2": 0.7}, "mean_basin_volumes_Å3": {"Rb": 28.6, "Tl": 28.2, "Br": 38.8}}, "structure": {"cell": {"a": 7.399, "b": 8.723, "c": 12.486, "beta": 120.08}, "sites": [["Rb", "2a", 0, 0, 0], ["Tl", "2d", 0.5, 0, 0.5], ["Tl", "4e", 0.1934, 0.0898, 0.7414], ["Br", "4e", 0.1434, 0.1549, 0.4587], ["Br", "4e", 0.2753, 0.7297, 0.4105], ["Br", "4e", 0.4282, 0.0804, 0.2691]], "relaxed_in": "r²SCAN+rVV10", "starting_structure": "a calculated one from the Alexandria database"}, "ground_state": {"method": "r²SCAN+rVV10", "program": "our DFT code", "energy_above_hull_meV_per_atom": 31, "magnetic_order": "none"}, "run_times": {"this_property": ["Our DFT code, r²SCAN+rVV10 single point with Bader charges (20 atoms, 60 k-points): 27 s on 16 vCPUs (Intel Xeon)."]}}